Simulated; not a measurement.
{"formula": "NaLi5Cl6", "space_group": "C2/m", "property": "electric field gradients and quadrupole couplings", "method": {"name": "r²SCAN", "program": "dft", "known_error": "In our tests on 74 crystals, 83 quadrupole couplings of various elements lay typically 10% from the measured ones, and within 25% four times in five, though small ones can be far off."}, "notes": ["The gradients are for atoms at rest. Vzz is the tensor's principal value of largest size. A coupling is the size of eQVzz/h, for the isotope's tabulated quadrupole moment Q (Stone, IAEA, INDC(NDS)-0833, 2021). A site's number counts its element's sites in the structure's order.", "The remaining notes are on the crystal's structure and ground state.", "The gap of a halide in r²SCAN is typically 25 to 35% too narrow, by our tests."], "caution": "Some of these results are doubtful; see the notes after them.", "structure": {"cell": {"a": 6.378, "b": 11.065, "c": 6.368, "beta": 109.44}, "sites": [["Na", "2a", 0, 0, 0], ["Li", "2d", 0, 0.5, 0.5], ["Li", "4g", 0, 0.3322, 0], ["Li", "4h", 0, 0.1683, 0.5], ["Cl", "4i", 0.2588, 0, 0.7383], ["Cl", "8j", 0.241, 0.3267, 0.7458]], "relaxed_in": "r²SCAN", "starting_structure": "a calculated one from the Alexandria database"}, "values": {"sites": {"Na": {"Vzz_1e21_V_per_m2": 0.082, "asymmetry": 0.71, "isotope": "23Na", "quadrupole_coupling_size_MHz": 0.206, "highest_NQR_line_MHz": 0.111}, "Li1": {"Vzz_1e21_V_per_m2": -0.05, "asymmetry": 0.57, "isotope": "7Li", "quadrupole_coupling_size_MHz": 0.048, "highest_NQR_line_MHz": 0.026}, "Li2": {"Vzz_1e21_V_per_m2": -0.014, "asymmetry": 0.7, "isotope": "7Li", "quadrupole_coupling_size_MHz": 0.013, "highest_NQR_line_MHz": 0.007}, "Li3": {"Vzz_1e21_V_per_m2": 0.028, "asymmetry": 0.18, "isotope": "7Li", "quadrupole_coupling_size_MHz": 0.027, "highest_NQR_line_MHz": 0.014}, "Cl1": {"Vzz_1e21_V_per_m2": 0.6, "asymmetry": 0.94, "Vzz_axis": "at 90° to its shortest bond (to Li)", "isotope": "35Cl", "quadrupole_coupling_size_MHz": 1.19, "highest_NQR_line_MHz": 0.678}, "Cl2": {"Vzz_1e21_V_per_m2": -0.62, "asymmetry": 0.34, "Vzz_axis": "along its bonds to Li and Na", "isotope": "35Cl", "quadrupole_coupling_size_MHz": 1.22, "highest_NQR_line_MHz": 0.621}}}, "ground_state": {"method": "r²SCAN", "program": "dft", "energy_above_hull_meV_per_atom": 11, "magnetic_order": "none"}, "notes_on_the_results": {"notes": ["By Löwdin's projections, Cl1's p orbital along the axis of Vzz holds 1.92 electrons, and the two across it 1.92 each on average; Cl2's p orbital along the axis of Vzz holds 1.93 electrons, and the two across it 1.92 each on average. These counts move charge from anions to cations, so they compare only between sites with like neighbours, and to about 0.03 electron. In our tests an imbalance of under 0.2 electron followed the gradient poorly.", "Where the asymmetry is near 1, Vzz's sign and axis say little."]}, "run_times": {"this_property": ["r²SCAN single point with electric field gradients (12 atoms, 192 k-points): 23 s on 4 vCPUs (Intel Xeon).", "r²SCAN single point (12 atoms, 192 k-points): 25 s on 4 vCPUs (Intel Xeon).", "Together these used 3.2 vCPU-minutes."]}}